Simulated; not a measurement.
{"formula": "Sc6ZnSb2", "space_group": "P-62m", "property": "relaxed structure and formation energy", "method": {"name": "r²SCAN", "program": "dft", "known_error": "On compounds other than oxides and halides in our tests, it missed measured formation enthalpies by 0.06 eV per atom and volumes by 1.6% on average. Its competing phases and elements may have used any of our builds. Put on one zero, their energies agreed within 0.13 meV per atom in nine of ten, but about one magnetic run in fifty ended in another state."}, "notes": ["A learned potential took the relaxation's first steps, and DFT finished it. No distortion of lower symmetry was looked for, except any that an order of spins or orbitals brings, so the crystal may be unstable against one.", "The values with spin–orbit coupling rest on a further run, with no atom moved and the spins started along c. All the others leave it out.", "The hull is built from a list of measured and predicted phases of these elements, in the same method. Most of those were relaxed by a learned potential and then loosely by DFT, which in a few left the potential's cell as it was.", "In our tests the cohesive energies of 22 transition metals missed by 0.4 eV per atom on average, and a compound carries its elements' errors in proportion.", "The states at the Fermi level are averaged over about 0.1 eV.", "A label such as Sc1 counts that element's sites, in the structure's order.", "The formation energy is relative to hcp Sc (ferromagnetic in r²SCAN, unlike the real metal; the moments lower that metal by about 40 meV per Sc atom), hcp Zn and rhombohedral Sb.", "Our list of phases has no other structure of this formula, so none was compared.", "r²SCAN can give a metal moments that are too large, or that the real one lacks, and can choose the wrong order."], "values": {"formation_energy_eV_per_atom": -0.676, "energy_above_hull_meV_per_atom": 22, "cohesive_energy_eV_per_atom": 4.09, "band_gap_eV": 0.0, "states_at_fermi_level_per_eV_per_atom": 0.53, "unenhanced_sommerfeld_coefficient_mJ_per_K2_per_mol_of_atoms": 1.24, "density_g_per_cm3": 4.67, "volume_Å3_per_atom": 22.86, "magnetic_order": "ferromagnetic", "kind_of_order_is_decided_in_this_method": true, "net_moment_μB_per_formula_unit": 6.11, "formation_energy_with_spin_orbit_eV_per_atom": -0.676, "band_gap_with_spin_orbit_eV": 0.0, "states_at_fermi_level_with_spin_orbit_per_eV_per_atom": 0.53, "dimensions_of_bonding": 3, "is_polar": false, "nearest_neighbours_Å": {"Sc–Zn": 2.74, "Sc–Sb": 2.96}, "neighbours": {"Sc1": "4 Sb at 3.09 Å, 1 Zn at 3.09 Å and 6 Sc at 3.38 Å", "Sc2": "2 Zn at 2.74 Å, 2 Sb at 2.96 Å and 8 Sc (2 at 3.17 and 6 at 3.38 Å)", "Zn": "9 Sc (6 at 2.74 and 3 at 3.09 Å) [tricapped trigonal prism]", "Sb": "9 Sc (3 at 2.96 and 6 at 3.09 Å)"}, "lowest_mixture_of_other_formulas": [{"formula": "Sc2Sb", "space_group": "P4/nmm", "share_of_atoms": 0.667, "formation_energy_eV_per_atom": -0.899, "structure_is_from": "the Materials Project"}, {"formula": "Sc2Zn", "space_group": "Pnma", "share_of_atoms": 0.333, "formation_energy_eV_per_atom": -0.295, "structure_is_from": "OQMD"}], "energy_above_that_mixture_meV_per_atom": 22}, "structure": {"cell": {"a": 7.624, "c": 4.086}, "sites": [["Sc", "3f", 0.4059, 0, 0], ["Sc", "3g", 0.7598, 0, 0.5], ["Zn", "1a", 0, 0, 0], ["Sb", "2d", "1/3", "2/3", 0.5]], "relaxed_in": "r²SCAN", "before_relaxation": {"source": "a calculated one from the Alexandria database", "space_group": "P-62m", "cell": {"a": 7.761, "c": 3.918}, "sites": [["Sc", "3f", 0.3959, 0, 0], ["Sc", "3g", 0.7492, 0, 0.5], ["Zn", "1a", 0, 0, 0], ["Sb", "2d", "1/3", "2/3", 0.5]]}}, "run_times": {"relaxation_and_ground_state": ["The learned potential PET-MAD, first guess at the structure, which DFT may not use (9 atoms): 15 s on 4 vCPUs (AMD EPYC).", "r²SCAN single point, 10 runs (9 atoms): from 10 s (250 k-points, light settings) to 75 s (576 k-points, spin-polarised) on 4 vCPUs (AMD EPYC), summing to 6.6 min.", "r²SCAN single point, 7 runs (18 atoms, spin-polarised): from 17 s (5×5×5 k-mesh, light settings) to 86 s (288 k-points) on 16 vCPUs (AMD EPYC), summing to 5.5 min.", "r²SCAN relaxation, 4 runs (spin-polarised): from 30 s (9 atoms, 250 k-points, 7 steps) to 2.4 min (18 atoms, 135 k-points, 7 steps) on 16 vCPUs (AMD EPYC), summing to 6.3 min.", "r²SCAN single point with band energies (9 atoms, 576 k-points, bands at 120 k-points, spin-polarised): 35 s on 16 vCPUs (AMD EPYC).", "r²SCAN single point with density of states (9 atoms, 112 k-points, 896-point k-mesh for the density of states, spin-polarised): 16 s on 16 vCPUs (AMD EPYC).", "r²SCAN+SOC single point with density of states (9 atoms, 112 k-points, 896-point k-mesh for the density of states): 39 s on 16 vCPUs (AMD EPYC).", "Together these used 4.0 vCPU-hours."]}}